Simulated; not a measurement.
{"formula": "Hg2SnSiP4", "space_group": "I-4", "property": "elastic stiffness", "method": {"name": "r²SCAN, from the stresses under strains of about 1% with the atoms relaxed, at 0 K", "program": "dft", "known_error": "In our tests of r²SCAN on semiconductors and insulators without moments, the bulk modulus was typically 6% from the measured one (167 crystals), and the shear modulus 4%, mostly too high (57)."}, "notes": ["The constants are the independent ones, in Voigt's notation, with x along a and y in the plane of a and b.", "The first three moduli are a polycrystal's, as Hill's means of Reuss's and Voigt's bounds, and they give the sound speeds and the Debye temperature. The hydrostatic bulk modulus is a single crystal's, in the limit of zero pressure. The minimum conductivity is Cahill's estimate of what vibrations alone would carry in the same solid fully disordered, at high temperature, and isn't the crystal's.", "An elastically stable crystal can still have unstable vibrations.", "The values leave out spin–orbit coupling."], "caution": "The crystal's structure or ground state is in some doubt; see the notes after the results.", "structure": {"cell": {"a": 5.782, "c": 11.119}, "sites": [["Hg", "2a", 0, 0, 0], ["Hg", "2c", 0, 0.5, 0.25], ["Sn", "2b", 0, 0, 0.5], ["Si", "2d", 0, 0.5, 0.75], ["P", "8g", 0.225, 0.2711, 0.6338]], "relaxed_in": "r²SCAN", "starting_structure": "a calculated one from the Open Quantum Materials Database"}, "values": {"bulk_modulus_GPa": 74.0, "shear_modulus_GPa": 37.3, "young_modulus_GPa": 95.7, "poisson_ratio": 0.28, "elastically_stable": true, "elastic_constants_GPa": {"C11": 108, "C12": 54.9, "C13": 59.2, "C33": 103, "C44": 50.3, "C66": 48.9, "C16": 0.9}, "density_g_per_cm3": 6.0, "hydrostatic_bulk_modulus_GPa": 74.0, "bulk_modulus_bounds_GPa": [74.0, 74.0], "shear_modulus_bounds_GPa": [34.9, 39.6], "universal_anisotropy_index": 0.67, "bulk_over_shear_modulus": 1.98, "young_moduli_along_x_y_z_GPa": [68.2, 68.2, 60.0], "linear_compressibilities_along_x_y_z_per_TPa": [4.48, 4.48, 4.56], "longitudinal_sound_speed_km_per_s": 4.54, "transverse_sound_speed_km_per_s": 2.49, "mean_sound_speed_km_per_s": 2.78, "debye_temperature_K": 290, "minimum_lattice_thermal_conductivity_W_per_m_K": 0.65}, "ground_state": {"method": "r²SCAN", "program": "dft", "energy_above_hull_meV_per_atom": 16, "magnetic_order": "none"}, "notes_on_the_results": {"notes": ["The remaining notes are on the crystal's structure and ground state.", "Without spin–orbit coupling, a narrow gap in r²SCAN of a compound of Sb, Te, Hg or Tl can be too wide as well as too narrow."]}, "run_times": {"this_property": ["r²SCAN relaxation in a fixed cell for the elastic constants, 5 runs (8 atoms, 300 k-points): from 8 s (2 steps) to 69 s (6 steps) on 16 vCPUs, summing to 2.5 min."]}}